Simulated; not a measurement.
{"formula": "TlRa2LaCu2O7", "space_group": "Pmm2", "property": "a calculation that gave no result", "of": {"calculation": "magnetocrystalline anisotropy", "settings": {"functional": "r2SCAN", "self-consistent": false}}, "method": {"name": "magnetocrystalline anisotropy, for the crystal as relaxed in r²SCAN+U (U = 3 eV on Cu)", "program": "dft"}, "notes": ["The remaining notes are on the crystal's structure and ground state.", "Nearly all the compounds of Ra from which the hull is built are copies of like elements' compounds, so a missing competing phase is likelier than usual.", "In our tests on ten oxides and oxychlorides of divalent Cu, the gap in r²SCAN with a U missed measured ones by 0.4 eV on average, and was from 1.0 too narrow to 0.4 too wide.", "r²SCAN+U can choose the wrong magnetic order, or give one to a crystal that really has none.", "Where Cu is beyond divalent, the gap and the moments can be false: r²SCAN with a U gave both to LaCuO₃, whose films are paramagnetic metals (Wang et al., arXiv:2504.07369, 2025)."], "structure": {"cell": {"a": 3.941, "b": 13.028, "c": 3.976}, "sites": [["Tl", "1a", 0, 0, 0], ["Ra", "2h", 0.5, 0.2036, 0.4377], ["La", "1d", 0.5, 0.5, 0.4384], ["Cu", "2g", 0, 0.366, 0.9379], ["O", "1c", 0.5, 0, 0.3068], ["O", "2g", 0, 0.1601, 0.9202], ["O", "2g", 0, 0.3798, 0.4379], ["O", "2h", 0.5, 0.3807, 0.9394]], "relaxed_in": "r²SCAN+U (U = 3 eV on Cu)", "starting_structure": "a guess, made by putting other elements into another crystal's structure, with its cell estimated from like compounds, by learned potentials and a fit to DFT's volumes"}, "ground_state": {"method": "r²SCAN+U", "program": "dft", "energy_above_hull_meV_per_atom": 0, "magnetic_order": "antiferromagnetic"}, "notes_on_the_results": {"notes": ["The anisotropy is not settled, since the spins' response to spin–orbit coupling could not be solved in second variation. Self-consistent runs, which don't need that response, weren't made."]}, "run_times": {"this_calculation": ["r²SCAN single point with force-theorem magnetic anisotropy, stopped by an error (26 atoms, 36 k-points, spin-polarised): 3.4 min on 16 vCPUs (Intel Xeon).", "r²SCAN single point (26 atoms, 36 k-points, spin-polarised): 3.0 min on 4 vCPUs (Intel Xeon).", "pymatgen, Ewald sums of magnetic dipoles: 1 s on 4 vCPUs (AMD EPYC).", "Together these used 66 vCPU-minutes."]}}